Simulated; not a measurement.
{"formula": "SrRu2Si2", "space_group": "Fddd", "property": "Bader charges", "method": {"name": "r²SCAN, with Bader's analysis of the density", "program": "our DFT code", "known_error": "In our tests on over 100 crystals, our DFT code's and VASP's mean charges of an element differed by 0.01 e in the median, and by about 0.3 e at most, in perchlorates, where our DFT code's match a calculation with all the electrons."}, "notes": ["A Bader charge is not an oxidation state: in a salt it's usually smaller, and in an alloy it also counts how the atoms share the space.", "Our own script averages the atoms' charges, and gives any maximum of the density on a bond between two like atoms of a non-metal or metalloid to those atoms.", "Electrons between the atoms, as in an electride, count as an atom's unless the density has a maximum there."], "values": {"mean_charges_e": {"Sr": 1.45, "Ru": -1.29, "Si": 0.57}, "mean_basin_volumes_Å3": {"Sr": 18.6, "Ru": 23.3, "Si": 15.7}}, "structure": {"origin_choice": 2, "cell": {"a": 6.182, "b": 10.234, "c": 12.218}, "sites": [["Sr", "8a", 0.125, 0.125, 0.125], ["Ru", "16g", 0.125, 0.125, 0.502], ["Si", "16f", 0.125, 0.4471, 0.125]], "relaxed_in": "r²SCAN", "starting_structure": "a calculated one from the Alexandria database"}, "ground_state": {"method": "r²SCAN", "program": "our DFT code", "energy_above_hull_meV_per_atom": 0, "magnetic_order": "none"}, "run_times": {"this_property": ["Our DFT code, r²SCAN single point with Bader charges (10 atoms, 525 k-points): 31 s on 4 vCPUs (AMD EPYC)."]}}